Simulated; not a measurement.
{"formula": "BaCaAl4O8", "space_group": "Imm2", "property": "refractive index and optical absorption", "method": {"name": "r²SCAN by independent particles, moved to HSE06's gap, without excitons, local fields, phonons or spin–orbit coupling", "program": "dft", "known_error": "In our tests on 54 crystals with direct gaps over 1.2 eV, it missed the refractive index measured below the gap by 3% on average, while Abbe numbers were about a quarter too high, and absorption near the edge was often only half the measured."}, "notes": ["The onsets share the error of HSE06's gap. In our tests on 19 crystals other than halides to which it gave over 6 eV, HSE06 missed the measured gap, mostly an edge of absorption, by 0.65 eV on average, and was usually too narrow.", "The remaining notes are on the crystal's structure and ground state.", "The gap in r²SCAN is typically 20 to 30% too narrow, by our tests."], "values": {"refractive_index_at_long_wavelengths": 1.67, "electronic_permittivity": 2.8, "refractive_index_at_589_nm": 1.69, "refractive_index_at_589_nm_by_polarisation": {"along a": 1.69, "along b": 1.7, "along c": 1.69}, "birefringence_at_long_wavelengths": 0.011, "birefringence_at_589_nm": 0.012, "abbe_number": 60, "onset_of_direct_absorption_at_1_per_μm_eV": 6.89, "onset_above_band_gap_eV": 0.54, "onset_of_direct_absorption_at_10_per_μm_eV": 7.47, "direct_absorption_at_589_nm_per_μm": 0, "efficiency_of_an_ideal_solar_cell_0.5_μm_thick_by_direct_absorption_percent": 0.0}, "structure": {"cell": {"a": 8.147, "b": 9.03, "c": 5}, "sites": [["Ba", "2a", 0, 0, 0], ["Ca", "2b", 0, 0.5, 0.4321], ["Al", "8e", 0.2047, 0.333, 0.9572], ["O", "4c", 0.2046, 0, 0.5592], ["O", "4d", 0, 0.3304, 0.0639], ["O", "8e", 0.2077, 0.3253, 0.6048]], "relaxed_in": "r²SCAN", "starting_structure": "a calculated one, made by putting other elements into a structure from the Materials Project or the Crystallography Open Database and relaxing it with the learned potential PET-OMat"}, "ground_state": {"method": "r²SCAN", "program": "dft", "energy_above_hull_meV_per_atom": 0, "magnetic_order": "none"}, "notes_on_the_results": {"notes": ["Every transition is moved up by 1.01 eV, which makes the least direct gap 6.68 eV, as in HSE06. The band gap in HSE06 is 6.34 eV, and without phonons nothing is absorbed between the two.", "The transition across r²SCAN's least direct gap, at Γ, is weak: its Kane energy 2|p|²/m is 0.61 eV, as a mean over polarisations (0.00 along a, 1.8 along b and 0.00 along c). The first transition at that point whose mean Kane energy is 1 eV or more lies 0.26 eV higher.", "Some polarisation reaches 1 per μm at 6.75 eV, and at 6.94 eV all of them do, a spread of 0.20 eV. By axis, it is first reached at 6.94 eV along a, 6.75 eV along b and 6.87 eV along c.", "Up to 14 eV, the mean ε₂, smoothed, has a peak of 3.7 at 9.4 eV."]}, "run_times": {"this_property": ["HSE06 single point with band energies (14 atoms, 32 k-points, bands at 1 k-point): 19 s on 16 vCPUs (AMD EPYC).", "r²SCAN single point with independent-particle optics, 2 runs (14 atoms, 96 k-points): 15 s (1 k-point for the optics, 39 empty bands) and 2.8 min (54 empty bands) on 4 vCPUs (AMD EPYC).", "Together these used 17 vCPU-minutes."]}}